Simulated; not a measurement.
{"formula": "BaAg2SnSb2", "space_group": "P-3m1", "property": "orbital make-up of the electronic states", "method": {"name": "r²SCAN+rVV10, with Löwdin's projections of the states", "program": "our DFT code", "known_error": "In our tests on 61 crystals, our DFT code and VASP agreed within 0.05 eV on a centre and 1 point on a share nine times in ten, but another choice of orbitals often changes a share by 10 to 60% of itself, and typically moves a centre by 0.1 eV, or by 0.3 for an early metal's d and 0.7 for a metal's p."}, "notes": ["Our DFT code projects the states on free atoms' orbitals, made orthogonal by Löwdin's method, and our own script averages over energy, so counts and shares are approximate.", "A shell's centre is the mean energy of the middle 80% of its filled states, over all its element's atoms, and its marks are the means around their 10% and 90% points. Its count includes its share of the bonds, so a formally empty shell has one too.", "Energies are from the Fermi level, and states are counted down to −12 eV, or −17 for Ba 5p, Sn 5s, Sn 5p, Sb 5s and Sb 5p. A shell may have gaps between its marks, so its centre is a mean and needn't be a level. Weight in a distant band can pull a mark far out, and the centre too.", "Densities of states are of both spins, and are converged to about 5%, except beside narrow peaks and in dips. Those at the Fermi level are averaged over about 0.1 eV, so beside a steep edge they take in its tail.", "The rest of the states lies in shells that aren't named, such as most elements' outer s, or in no orbital, as between the atoms. Most metals' empty p shells aren't projected on, so their neighbours' counts and shares take in part of that weight.", "The empty d shell of Ba is projected on for the shares, and not for the counts.", "The d shell of Ba is wide enough to take in part of the neighbours' states, so its weight at the Fermi level can be too high.", "These states are calculated without spin–orbit coupling, which would split Ba 5p, Sb 5p and Sn 5p."], "structure": {"cell": {"a": 4.854, "c": 8.106}, "sites": [["Ba", "1a", 0, 0, 0], ["Ag", "2d", "1/3", "2/3", 0.3188], ["Sn", "1b", 0, 0, 0.5], ["Sb", "2d", "1/3", "2/3", 0.7364]], "relaxed_in": "r²SCAN+rVV10", "starting_structure": "a calculated one from the Open Quantum Materials Database"}, "values": {"filled_shells": {"Ba 5p": {"electrons_per_atom": 6.0, "centre_eV": -13.87, "lower_mark_eV": -14.0, "upper_mark_eV": -13.4}, "Ag 4d": {"electrons_per_atom": 9.8, "centre_eV": -4.96, "lower_mark_eV": -5.5, "upper_mark_eV": -3.9}, "Sn 5s": {"electrons_per_atom": 1.9, "centre_eV": -6.36, "lower_mark_eV": -9.5, "upper_mark_eV": -1.1}, "Sn 5p": {"electrons_per_atom": 2.2, "centre_eV": -3.72, "lower_mark_eV": null, "upper_mark_eV": -1.5}, "Sb 5s": {"electrons_per_atom": 1.7, "centre_eV": -9.27, "lower_mark_eV": -10.4, "upper_mark_eV": -4.7}, "Sb 5p": {"electrons_per_atom": 4.1, "centre_eV": -2.47, "lower_mark_eV": -5.8, "upper_mark_eV": -0.7}}, "states_at_the_fermi_level_per_eV_per_atom": 0.059, "mean_states_per_eV_per_atom_in_ranges_from_the_fermi_level": {"−1.5 to 0 eV": 0.48, "−0.3 to 0 eV": 0.068, "0 to 0.3 eV": 0.067, "0 to 1.5 eV": 0.32}, "shares_at_the_fermi_level_percent": {"Sb 5p": 48, "Sn 5p": 15, "Ba 5d": 13, "Ag 4d": 8, "Sb 5s": 4, "Sn 5s": 2, "the rest": 9}, "states_at_the_fermi_level_per_eV_per_atom_of_its_element": {"Ba 5d": 0.047, "Ag 4d": 0.015, "Sn 5s": 0.007, "Sn 5p": 0.054, "Sb 5s": 0.008, "Sb 5p": 0.086}}, "ground_state": {"method": "r²SCAN+rVV10", "program": "our DFT code", "energy_above_hull_meV_per_atom": 95, "magnetic_order": "none"}, "notes_on_the_results": {"notes": ["Part of Sn 5p lies far down, among the s bands, which pull its lower mark down to −8.3 eV, so that isn't given as a value.", "Within 1.5 eV of the Fermi level the density of states, per eV and atom and averaged over about 0.1 eV, is highest (0.79) at −0.75 eV. It stays above half of that from −2.33 to −0.48 eV, which reaches beyond those 1.5 eV. Within 1.5 eV of the Fermi level it is lowest (0.044) at +0.05 eV.", "The remaining notes are on the crystal's structure and ground state.", "The crystal's relaxation began in space group P3m1 with 6 atoms in the primitive cell, and ended within 0.03 Å of the higher symmetry of space group P-3m1."]}, "run_times": {"this_property": ["Our DFT code, r²SCAN+rVV10 single point with density of states, 2 runs (6 atoms, 405 k-points, 2,048-point k-mesh for the density of states): 50 to 51 s each on 16 vCPUs (Intel Xeon).", "Of these, the runs added for the analysis of the shells (methods run: r²SCAN+rVV10) used 14 vCPU-minutes.", "Of these, the runs added for the analysis of the Fermi level (methods run: r²SCAN+rVV10) used 13 vCPU-minutes.", "A calculation may also rest on runs that weren't added for it."]}}